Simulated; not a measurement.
{"formula": "Ba12FeSi3S20", "space_group": "Pm", "property": "surface energy and band edges", "of": {"face": "(0 1 0)", "terminations": ["2 Ba, with 2 S at 0.41 Å beneath it as cut", "2 Ba, with S at 0.36 Å beneath it as cut"]}, "method": {"name": "r²SCAN+rVV10 on a slab, with HSE06 for the band edges that are marked so", "program": "dft", "known_error": "Magnets with a gap are untested, and on ten faces of other crystals ionisation energies were on average 0.8 eV too low in r²SCAN and 0.4 eV off in HSE06, and up to 1.7 and 1.1 too low."}, "notes": ["The slab was started in the crystal's magnetic order, and no other was tried at the face.", "The moments are sizes, for each element's outermost atoms, however deep those lie. Each is within a sphere whose radius is about 0.4 of its atom's shortest bond, so a change in that bond at the face changes the value by that alone.", "The cut breaks 17.8 Ba–S (3.02 to 3.72 Å) bonds per nm², besides 2.0 Ba–S (3.79 to 3.80 Å) contacts, for the two new faces together.", "The slab's two sides differ, so its energy and stress are their means, and any pair of numbers is in the order of the terminations.", "The slab's atoms weren't shaken in DFT, so any distortion that orders the orbitals at the face may have been missed. In our tests with a U on six faces whose ions have a choice of orbitals, shaking lowered two surface energies, by 12 and 23%.", "The slab is bare and stoichiometric. A learned potential (PET-OMat) chose its cut and starting positions, from which r²SCAN+rVV10 relaxed it, with its middle held. A reconstruction may have been missed.", "The remaining notes are on the crystal's structure and ground state.", "Without a U, the gap in r²SCAN+rVV10 of a compound with moments on an open d shell can be several times too narrow.", "r²SCAN+rVV10 can choose the wrong magnetic order, or give one to a crystal that really has none."], "structure": {"cell": {"a": 8.536, "b": 9.531, "c": 11.88, "beta": 91.11}, "sites": [["Ba", "1a", 0, 0, 0], ["Ba", "1a", 0.2923, 0, 0.4903], ["Ba", "1b", 0.4936, 0.5, 0.4511], ["Ba", "1b", 0.7765, 0.5, 0.9513], ["Ba", "2c", 0.3134, 0.273, 0.792], ["Ba", "2c", 0.4733, 0.2294, 0.1582], ["Ba", "2c", 0.8011, 0.2374, 0.6514], ["Ba", "2c", 0.9656, 0.2696, 0.2947], ["Fe", "1a", 0.7049, 0, 0.3831], ["Si", "1a", 0.5808, 0, 0.8753], ["Si", "1b", 0.0811, 0.5, 0.5718], ["Si", "1b", 0.1962, 0.5, 0.0706], ["S", "1a", 0.0641, 0, 0.7252], ["S", "1a", 0.2095, 0, 0.2382], ["S", "1a", 0.3691, 0, 0.9643], ["S", "1a", 0.5362, 0, 0.6989], ["S", "1a", 0.7581, 0, 0.2007], ["S", "1a", 0.9223, 0, 0.4865], ["S", "1b", 0.0383, 0.5, 0.748], ["S", "1b", 0.2398, 0.5, 0.2472], ["S", "1b", 0.406, 0.5, 0.9804], ["S", "1b", 0.5672, 0.5, 0.71], ["S", "1b", 0.7101, 0.5, 0.2058], ["S", "1b", 0.8693, 0.5, 0.4785], ["S", "2c", 0.0756, 0.3143, 0.0275], ["S", "2c", 0.2007, 0.3142, 0.5308], ["S", "2c", 0.5799, 0.1952, 0.4217], ["S", "2c", 0.7019, 0.1852, 0.918]], "relaxed_in": "r²SCAN+rVV10", "starting_structure": "a calculated one from the Materials Project", "slab": {"atoms": 144, "thickness_A": 38.1, "surface_cell": {"a": 8.54, "b": 11.88, "gamma": 91.1}}}, "values": {"mean_surface_energy_J_per_m2": 0.58, "ionisation_energy_eV": [3.32, 3.47], "electron_affinity_eV": [2.9, 3.05], "ionisation_energy_hse06_eV": [3.75, 3.89], "electron_affinity_hse06_eV": [2.76, 2.91], "mean_tensile_surface_stress_averaged_over_directions_N_per_m": 0.3, "outer_atoms_move_out_from_slab_middle_A": [{"Ba": -0.4}, {"Ba": {"least": -0.44, "greatest": -0.31}}], "moment_within_spheres_of_topmost_atoms_μB": [{"Fe": 3.3, "S": 0.0}, {"Fe": 3.39, "S": 0.13}], "their_moment_within_spheres_in_the_crystal_μB": [{"Fe": 3.29, "S": 0.0}, {"Fe": 3.29, "S": 0.14}]}, "ground_state": {"method": "r²SCAN+rVV10", "program": "dft", "energy_above_hull_meV_per_atom": 4, "magnetic_order": "antiferromagnetic"}, "run_times": {"this_property": ["The learned potential PET-OMat, first guess at the structure, which DFT may not use (72 atoms): 14 s on 4 vCPUs (AMD EPYC).", "The learned potential PET-OMat, screening and relaxations of candidate slabs, 8 runs: from 12 s (at most 96 atoms) to 8.9 min (at most 200 atoms, 8 faces) on 16 vCPUs, summing to 19 min.", "r²SCAN+rVV10 single point, 21 runs (spin-polarised): from 7.3 min (216 atoms, 6 k-points, cell with vacuum) to 74 min (216 atoms, 21 k-points, cell with vacuum) on 32 vCPUs, summing to 7.4 h.", "r²SCAN+rVV10 single point, 16 runs (spin-polarised): from 69 s (72 atoms, 24 k-points) to 21 min (144 atoms, 12 k-points, cell with vacuum) on 16 vCPUs, summing to 89 min.", "r²SCAN+rVV10 relaxation in a fixed cell, 3 runs (spin-polarised, cell with vacuum): from 5.7 min (72 atoms, 6 k-points, 6 steps) to 7.2 min (144 atoms, 6 k-points, 6 steps) on 16 vCPUs, summing to 19 min.", "r²SCAN+rVV10 relaxation in a fixed cell, 8 runs (spin-polarised, cell with vacuum): from 3.8 min (144 atoms, 4 k-points, 6 steps) to 46 min (216 atoms, 10 k-points, 6 steps) on 32 vCPUs, summing to 2.0 h.", "r²SCAN+rVV10 single point with band energies, 3 runs (spin-polarised): from 21 s (72 atoms, 4 k-points, bands at 1 k-point) to 29 min (144 atoms, 12 k-points, bands at 17 k-points, cell with vacuum) on 16 vCPUs, summing to 30 min.", "r²SCAN+rVV10 single point with band energies, 2 runs (216 atoms, 15 k-points, bands at 9 k-points, spin-polarised, cell with vacuum): 29 to 51 min each on 32 vCPUs (Intel Xeon).", "HSE06 single point with band energies, 2 runs (72 atoms, 4 k-points, bands at 3 k-points, spin-polarised): 3.2 to 3.4 min each on 32 vCPUs (AMD EPYC).", "PBEsol+U single point, 4 runs (72 atoms, 2 k-points, spin-polarised): 44 to 68 s each on 4 vCPUs (AMD EPYC), summing to 3.6 min.", "PBEsol+U search for the lowest filling of the orbitals (72 atoms, 2 k-points, spin-polarised, light settings): 2.0 min on 4 vCPUs (AMD EPYC).", "HSE06 single point (72 atoms, 4 k-points, spin-polarised, cell with vacuum): 15 min on 16 vCPUs (Intel Xeon).", "HSE06 single point, out of memory, 3 runs (144 atoms, spin-polarised, cell with vacuum): from 22 s (3 k-points) to 90 s (4 k-points) on 16 vCPUs, summing to 2.8 min.", "Together these used 393 vCPU-hours.", "These runs were for 9 cuts of its faces together."]}}